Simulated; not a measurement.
{"material": "amorphous SiO₂/largely crystalline HfO₂ with an oxide layer of 75% Ba and 25% W", "family": "dipole layers between amorphous silica and largely crystalline hafnia", "design": {"dopant": "W", "codopant": "Ba", "share": 75}, "added_cations_1e14_per_cm2": {"Ba": 5.44, "W": 1.81}, "method": "Learned potentials made this structure. NEP89 quenched the two films, and PET-MAD relaxed them, and then, with every mass set to 25 u, melted the middle of the stack at 5000 K, held it at 3200 K for 4.5 ps, cooled it to 1400 K in 9 ps and then to 100 K, and relaxed it. r²SCAN at 500 eV (PAW, Γ point, dipole correction) then relaxed it for up to 12 steps, towards 0.12 eV/Å. Atoms tagged 0 stayed where the potentials put them, and those tagged 2 moved as one body. The undoped stacks' and crystalline oxides' values were calculated beforehand in the DFT code, with the same PAW files. A threshold shift is the vacuum step of a blank, which is the same stack with a layer of HfO₂, less this stack's.", "check_against_measurements": "This method missed its check: for six elements, differences between mean shifts were 0.32 V off, where 0.25 was allowed and predicting no change gives 0.44. That supports a large change's direction, and not its size. The other quantities are unchecked. No measured shift was compared for Ba. No measured shift was compared for W.", "limits": "There is no silicon channel, gate metal or fixed charge, and the layer was put at the interface by hand. The potentials have no explicit long-range electrostatics. PET-MAD's energies favour large dipoles more than r²SCAN's do, so it probably exaggerates differences between layers. The slab's free faces can set its gap. The melt's height is fixed by an assumed volume for each oxide, which the added thickness mostly repeats.", "note": "This is one small glass. Its step scatters from glass to glass by 0.6 to 1.2 V, depending on the layer, so only the mean of many is a prediction. A state's shares are as the DFT code divides it among the atoms, and another division would give other shares.", "zero_of_the_shifts": "The blank only adds HfO₂ to HfO₂, which should shift nothing, yet its vacuum step lies 0.26 ± 0.05 V from that of the stack with no layer, for an unknown cause. So the zero of these shifts is unsure by about that much, and those from the blank were mostly more negative than the measured ones.", "threshold_shift_of_all_cells_V": {"mean": -1.109, "standard_error": 0.077, "cells": 126, "mean_from_the_stack_with_no_layer": -0.844}, "r2SCAN": {"vacuum_step_hafnia_less_silica_eV": 0.5, "slab_gap_eV": 3.062, "highest_filled_state_shares": {"O": 0.96, "Si": 0.0, "Hf": 0.04, "Ba": 0.0, "W": 0.0}, "lowest_empty_state_shares": {"O": 0.41, "Si": 0.01, "Hf": 0.03, "Ba": 0.03, "W": 0.53}, "threshold_shift_V": -2.358, "largest_force_left_eV_per_angstrom": 0.663, "dopants": {"Ba": {"effective_coordination_number": 5.43, "oxygen_bond_angstrom": 2.661, "share_of_its_oxygens_on_Si": 0.13, "share_of_its_oxygens_on_Hf": 0.7}, "W": {"effective_coordination_number": 4.29, "oxygen_bond_angstrom": 1.813, "share_of_its_oxygens_on_Si": 0.0, "share_of_its_oxygens_on_Hf": 0.44}}, "Si_O_Si_bridges": 47, "oxygens_on_one_Si": 2, "O_O_bonds": 0}, "structure_from_the_learned_potentials": {"cell_angstrom": [10.5, 10.5, 30.0], "elements": "O O Si O Si O O O O O Si Si O O O O O O O Si O O Si O O O O O Si O O O O Si O Si O Si O O Si O O O Si O O O Si O Si Si Si Si Si O O O O O O O O O Si Si Si Si O Si O Si Hf O O O Hf Hf O O O O O O Hf Hf O O O O O O O O O O O O O O O Hf Hf O O Hf Hf O O Hf Hf O O O Hf O O Hf Hf Hf O Hf O O O O O Hf O O Hf Hf O Hf O O O O Hf Hf O O Hf Hf O O O Ba O W O O Ba O Ba O Ba Ba O O W O O Ba", "tags": "00010011011110000011101100110101000001010110010010111111110011111000000011221221212122212111122122222211211112222122112211212112221121111212111211111111111111111111", "positions_angstrom": [[3.497, 2.172, 6.274], [4.709, 10.22, 8.6], [0.591, 2.062, 8.635], [7.494, 2.581, 9.282], [2.102, 1.363, 6.284], [1.678, 7.81, 5.176], [0.653, 2.1, 10.257], [3.348, 3.856, 11.819], [9.574, 1.588, 8.292], [8.611, 0.465, 10.494], [6.962, 4.01, 9.72], [9.466, 5.17, 11.373], [5.278, 5.712, 12.26], [1.025, 2.388, 5.618], [9.637, 4.157, 6.366], [4.038, 8.484, 5.828], [7.383, 0.137, 8.243], [5.687, 0.768, 6.434], [4.59, 7.888, 11.006], [4.537, 4.764, 11.216], [10.297, 5.935, 10.195], [10.448, 8.305, 8.909], [4.663, 1.029, 9.594], [5.651, 3.765, 10.624], [1.365, 6.654, 7.556], [8.922, 6.267, 7.987], [8.332, 7.668, 10.267], [2.319, 7.839, 9.847], [2.509, 8.99, 5.934], [8.986, 9.201, 12.396], [2.26, 10.498, 5.408], [3.369, 1.392, 10.535], [4.19, 7.248, 8.204], [8.236, 1.189, 9.111], [9.948, 6.637, 5.641], [6.011, 10.142, 7.575], [7.526, 5.428, 5.947], [3.813, 7.178, 9.774], [5.747, 3.474, 6.348], [5.001, 9.828, 12.885], [4.978, 2.168, 6.888], [9.088, 6.399, 12.429], [10.287, 3.887, 11.997], [4.911, 2.234, 8.531], [9.001, 5.64, 6.495], [6.796, 7.783, 12.441], [5.216, 6.1, 6.308], [1.629, 1.094, 7.832], [0.378, 2.357, 11.831], [0.963, 3.523, 7.995], [5.23, 7.35, 12.469], [9.479, 7.045, 9.287], [5.688, 0.612, 12.323], [3.321, 2.263, 11.942], [8.291, 7.766, 11.904], [3.803, 5.595, 10.051], [4.308, 7.542, 13.759], [1.823, 1.982, 12.561], [6.573, 4.87, 8.401], [2.074, 9.091, 7.486], [7.268, 0.789, 12.811], [5.824, 0.776, 10.695], [9.88, 1.275, 12.56], [4.635, 1.834, 12.815], [8.653, 0.29, 12.084], [6.244, 4.941, 6.794], [4.938, 7.596, 6.836], [1.471, 7.997, 8.482], [6.199, 8.6, 7.108], [1.042, 6.544, 5.957], [1.518, 5.007, 5.673], [0.704, 3.779, 6.393], [9.787, 8.876, 20.665], [6.424, 10.328, 19.254], [6.328, 6.473, 23.009], [9.828, 3.95, 22.819], [6.299, 3.663, 20.696], [8.077, 5.358, 23.301], [8.073, 9.237, 24.755], [8.087, 10.338, 21.145], [6.327, 3.949, 22.817], [6.263, 5.098, 19.332], [2.827, 6.473, 23.011], [9.786, 10.342, 19.236], [4.576, 5.359, 23.301], [1.076, 0.11, 23.287], [8.08, 6.798, 24.821], [6.281, 2.366, 18.984], [9.826, 1.23, 23.001], [1.1, 10.366, 21.133], [9.849, 2.374, 19.158], [4.504, 2.564, 20.794], [3.234, 2.419, 16.057], [4.574, 9.238, 24.759], [4.577, 6.797, 24.824], [1.11, 5.026, 21.124], [6.324, 9.201, 22.806], [4.575, 3.984, 24.77], [9.827, 6.476, 22.999], [4.575, 1.542, 24.816], [9.827, 9.204, 22.804], [6.328, 7.948, 24.392], [4.673, 6.437, 19.647], [4.557, 10.336, 21.059], [2.827, 9.199, 22.805], [8.013, 6.342, 19.476], [9.85, 3.824, 20.663], [4.751, 0.534, 17.334], [7.716, 6.002, 17.354], [1.076, 5.358, 23.3], [9.827, 7.946, 24.386], [1.078, 3.984, 24.772], [1.076, 1.542, 24.818], [4.574, 7.809, 21.101], [2.827, 7.947, 24.392], [2.826, 1.225, 23.0], [9.573, 4.994, 19.054], [4.736, 1.024, 19.382], [9.827, 2.692, 24.399], [6.326, 2.691, 24.398], [1.218, 2.555, 20.764], [0.937, 1.05, 19.466], [8.075, 3.984, 24.774], [10.0, 6.76, 15.901], [2.825, 3.949, 22.816], [6.269, 7.609, 19.11], [1.097, 7.928, 20.569], [4.575, 0.109, 23.285], [1.072, 6.797, 24.821], [6.326, 1.225, 23.003], [8.051, 1.173, 19.364], [2.802, 3.796, 20.735], [8.076, 1.542, 24.82], [2.833, 8.93, 20.594], [3.34, 7.741, 18.85], [3.185, 4.918, 18.971], [8.111, 5.099, 21.178], [1.075, 9.237, 24.758], [2.793, 0.573, 16.906], [8.076, 0.112, 23.286], [2.747, 10.435, 19.036], [2.691, 9.612, 15.659], [6.383, 8.955, 20.73], [2.826, 2.691, 24.395], [4.497, 5.102, 21.218], [9.366, 7.812, 18.873], [0.872, 0.987, 17.326], [6.22, 2.39, 16.183], [8.188, 1.213, 17.27], [3.179, 3.84, 17.28], [1.69, 4.582, 16.699], [8.086, 4.672, 10.679], [9.896, 3.168, 16.773], [8.051, 7.761, 21.018], [2.597, 9.3, 13.156], [8.04, 2.601, 20.849], [9.468, 9.519, 16.833], [4.938, 8.209, 16.234], [3.002, 2.442, 18.624], [4.637, 4.657, 16.721], [8.312, 6.227, 15.719], [8.147, 4.567, 15.042], [7.356, 7.638, 15.174], [1.043, 6.56, 18.39]]}, "structure_after_r2SCAN": {"cell_angstrom": [10.5, 10.5, 30.0], "elements": "O O Si O Si O O O O O Si Si O O O O O O O Si O O Si O O O O O Si O O O O Si O Si O Si O O Si O O O Si O O O Si O Si Si Si Si Si O O O O O O O O O Si Si Si Si O Si O Si Hf O O O Hf Hf O O O O O O Hf Hf O O O O O O O O O O O O O O O Hf Hf O O Hf Hf O O Hf Hf O O O Hf O O Hf Hf Hf O Hf O O O O O Hf O O Hf Hf O Hf O O O O Hf Hf O O Hf Hf O O O Ba O W O O Ba O Ba O Ba Ba O O W O O Ba", "tags": "00010011011110000011101100110101000001010110010010111111110011111000000011221221212122212111122122222211211112222122112211212112221121111212111211111111111111111111", "positions_angstrom": [[3.497, 2.172, 6.274], [4.709, 10.22, 8.6], [0.591, 2.062, 8.635], [7.498, 2.579, 9.275], [2.102, 1.363, 6.284], [1.678, 7.81, 5.176], [0.657, 2.091, 10.25], [3.492, 3.873, 11.966], [9.574, 1.588, 8.292], [8.621, 0.445, 10.477], [6.969, 4.008, 9.72], [9.46, 5.173, 11.374], [5.502, 5.795, 12.115], [1.025, 2.388, 5.618], [9.637, 4.157, 6.366], [4.038, 8.484, 5.828], [7.383, 0.137, 8.243], [5.687, 0.768, 6.434], [4.707, 7.926, 10.87], [4.61, 4.797, 11.252], [10.3, 5.951, 10.195], [10.448, 8.305, 8.909], [4.668, 1.035, 9.598], [5.647, 3.754, 10.594], [1.365, 6.654, 7.556], [8.922, 6.267, 7.987], [8.316, 7.685, 10.236], [2.335, 7.838, 9.841], [2.509, 8.99, 5.934], [9.068, 9.196, 12.363], [2.26, 10.498, 5.408], [3.398, 1.438, 10.549], [4.19, 7.248, 8.204], [8.236, 1.189, 9.111], [9.948, 6.637, 5.641], [6.011, 10.142, 7.575], [7.526, 5.428, 5.947], [3.836, 7.165, 9.764], [5.747, 3.474, 6.348], [4.965, 9.733, 12.803], [4.978, 2.168, 6.888], [9.085, 6.429, 12.388], [10.316, 3.91, 11.969], [4.911, 2.234, 8.531], [9.001, 5.64, 6.495], [6.836, 7.928, 12.454], [5.216, 6.1, 6.308], [1.629, 1.094, 7.832], [0.394, 2.381, 11.826], [0.963, 3.523, 7.995], [5.275, 7.429, 12.382], [9.475, 7.044, 9.287], [5.683, 0.516, 12.282], [3.363, 2.272, 11.99], [8.305, 7.79, 11.869], [3.756, 5.601, 10.126], [4.138, 7.417, 13.494], [1.835, 2.036, 12.533], [6.573, 4.87, 8.401], [2.074, 9.091, 7.486], [7.262, 0.671, 12.797], [5.842, 0.754, 10.672], [9.87, 1.298, 12.533], [4.664, 1.737, 12.834], [8.674, 0.277, 12.065], [6.244, 4.941, 6.794], [4.938, 7.596, 6.836], [1.471, 7.997, 8.482], [6.199, 8.6, 7.108], [1.042, 6.544, 5.957], [1.518, 5.007, 5.673], [0.704, 3.779, 6.393], [8.996, 7.586, 20.061], [5.607, 9.039, 18.651], [5.566, 5.191, 22.424], [9.066, 2.668, 22.234], [5.548, 2.413, 20.125], [7.315, 4.075, 22.716], [7.311, 7.954, 24.17], [7.318, 9.039, 20.536], [5.565, 2.666, 22.233], [5.508, 3.83, 18.706], [2.065, 5.19, 22.426], [9.019, 9.066, 18.634], [3.814, 4.076, 22.716], [0.314, -1.172, 22.702], [7.318, 5.516, 24.236], [5.52, 1.1, 18.451], [9.064, -0.053, 22.416], [0.34, 9.097, 20.557], [9.042, 1.108, 18.653], [3.733, 1.315, 20.25], [2.513, 1.291, 15.445], [3.812, 7.955, 24.174], [3.815, 5.515, 24.24], [0.355, 3.766, 20.557], [5.562, 7.918, 22.221], [3.813, 2.702, 24.186], [9.065, 5.193, 22.414], [3.813, 0.26, 24.231], [9.065, 7.921, 22.219], [5.566, 6.665, 23.807], [3.909, 5.175, 19.047], [3.778, 9.069, 20.487], [2.065, 7.916, 22.22], [7.275, 5.035, 18.828], [9.099, 2.566, 20.114], [3.98, -0.617, 16.768], [7.19, 4.336, 16.623], [0.314, 4.076, 22.715], [9.065, 6.663, 23.802], [0.316, 2.702, 24.187], [0.314, 0.259, 24.233], [3.832, 6.533, 20.504], [2.065, 6.664, 23.807], [2.064, -0.058, 22.415], [8.892, 3.742, 18.503], [3.947, -0.196, 18.857], [9.065, 1.409, 23.814], [5.564, 1.408, 23.813], [0.491, 1.303, 20.166], [0.13, -0.203, 18.919], [7.313, 2.701, 24.189], [9.39, 5.809, 15.438], [2.063, 2.666, 22.231], [5.522, 6.326, 18.465], [0.332, 6.687, 19.954], [3.813, -1.174, 22.701], [0.31, 5.514, 24.237], [5.564, -0.057, 22.418], [7.269, -0.102, 18.817], [2.04, 2.57, 20.157], [7.314, 0.259, 24.235], [2.068, 7.694, 20.028], [2.624, 6.568, 18.268], [2.38, 3.744, 18.382], [7.342, 3.823, 20.562], [0.313, 7.954, 24.173], [1.998, -0.478, 16.376], [7.314, -1.171, 22.701], [1.972, 9.263, 18.461], [1.787, 8.643, 15.093], [5.623, 7.658, 20.14], [2.064, 1.408, 23.811], [3.751, 3.846, 20.615], [8.558, 6.544, 18.243], [0.092, -0.053, 16.806], [5.408, 1.244, 15.769], [7.412, 0.031, 16.724], [2.399, 2.709, 16.684], [0.867, 3.382, 16.112], [8.104, 4.686, 10.639], [9.022, 2.089, 16.346], [7.277, 6.45, 20.398], [2.437, 9.022, 12.739], [7.256, 1.317, 20.307], [8.831, 8.453, 16.146], [4.411, 7.375, 16.186], [2.345, 1.295, 18.005], [3.818, 3.573, 16.118], [7.725, 5.262, 15.167], [7.674, 4.088, 13.842], [6.763, 6.791, 15.089], [0.302, 5.41, 17.766]]}, "run_times": ["melt and quench of 2 cells with the learned potential PET-MAD, 64 runs (164 atoms): 1,806 to 5,911 s each on 4 vCPUs (AMD EPYC, Intel Xeon).", "r²SCAN relaxation, 127 runs (164 atoms): 127 to 850 s each on 16 vCPUs (AMD EPYC, Intel Xeon).", "HSE06 single point, 4 runs (164 atoms): 457 to 719 s each on 16 vCPUs (AMD EPYC)."]}